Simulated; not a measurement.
{"formula": "Nd2InGe2", "space_group": "P4/mbm", "property": "plasma frequency and Fermi velocity", "method": {"name": "r²SCAN", "program": "Our DFT code and BoltzTraP2 26.3.1", "known_error": "In our tests on 28 metals, its plasma frequencies missed the measured ones by 13% in the median and were mostly too high, most of all in the magnets Fe and FeSn, at 1.7 and 2.6 times the measured."}, "notes": ["BoltzTraP2 interpolated the bands from 539 irreducible k-points. The sums over the Fermi surface are at 300 K, without spin–orbit coupling. The plasma frequency is Drude's, unscreened. All electrons are taken to have one mean free path λ, which isn't calculated. Correlations that make electrons heavier are left out.", "The remaining notes are on the crystal's structure and ground state.", "Nd is calculated as trivalent, with its 4f electrons held in the core, so their moment and levels are left out. Its PAW file is pslibrary's, regenerated with an added f projector that was set by agreement with VASP."], "structure": {"cell": {"a": 7.553, "c": 4.349}, "sites": [["Nd", "4g", 0.1801, 0.6801, 0], ["In", "2b", 0, 0, 0.5], ["Ge", "4h", 0.3826, 0.8826, 0.5]], "relaxed_in": "r²SCAN", "starting_structure": "a measured one from the Crystallography Open Database"}, "values": {"plasma_frequency_eV": 3.45, "rms_fermi_velocity_1e5_m_per_s": 5.27, "resistivity_times_mean_free_path_1e-16_ohm_m2": 22.5, "lowest_plasma_frequency_eV": 3.08, "highest_plasma_frequency_eV": 4.08, "resistivity_times_mean_free_path_along_best_axis_1e-16_ohm_m2": 15.5, "resistivity_times_mean_free_path_along_worst_axis_1e-16_ohm_m2": 29.0}, "ground_state": {"method": "r²SCAN", "program": "our DFT code", "energy_above_hull_meV_per_atom": 0, "magnetic_order_without_4f_moments": "none"}, "notes_on_the_results": {"notes": ["The plasma frequency is 3.08 eV in the ab plane and 4.08 along c, with a root mean square of 3.45. On their own k-mesh, these sums have 0.41 states per eV and atom at the Fermi level.", "The resistivity times λ is 29.0 × 10⁻¹⁶ Ω m² in the ab plane and 15.5 along c, with a harmonic mean of 22.5."]}, "run_times": {"this_property": ["Our DFT code, r²SCAN single point with band energies (10 atoms, 180 k-points, bands at 42 k-points): 22 s on 4 vCPUs (AMD EPYC).", "Our DFT code, r²SCAN single point with band energies, 6 runs (10 atoms, 180 k-points): from 10 s (bands at 96 k-points) to 20 s (bands at 320 k-points) on 16 vCPUs, summing to 89 s.", "BoltzTraP2, band interpolation and Boltzmann transport, 4 runs (10 atoms): from 4 s (4 bands, 42 irreducible k-points) to 7 s (5 bands, 539 irreducible k-points) on 4 vCPUs (AMD EPYC), summing to 23 s.", "Together these used 27 vCPU-minutes."]}}